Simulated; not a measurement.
{"formula": "AuBe12", "space_group": "I4/mmm", "property": "electric field gradients and quadrupole couplings", "method": {"name": "r²SCAN", "program": "dft", "known_error": "These runs use's own PAW data, which differ from the ground state's."}, "notes": ["The gradients are for atoms at rest. Vzz is the tensor's principal value of largest size. A coupling is the size of eQVzz/h, for the isotope's tabulated quadrupole moment Q (Stone, IAEA, INDC(NDS)-0833, 2021). A site's number counts its element's sites in the structure's order.", "Spin–orbit coupling is left out, which can move the gradients at and beside Au. In our tests it moved some heavy elements' by next to nothing, and Bi's in Bi₂Se₃ by over half."], "values": {"sites": {"Au": {"Vzz_1e21_V_per_m2": 6.84, "asymmetry": 0.0, "Vzz_axis": "along c", "isotope": "197Au", "quadrupole_coupling_size_MHz": 90.5, "highest_NQR_line_MHz": 45.2}, "Be1": {"Vzz_1e21_V_per_m2": 0.53, "asymmetry": 0.03, "isotope": "9Be", "quadrupole_coupling_size_MHz": 0.682, "highest_NQR_line_MHz": 0.341}, "Be2": {"Vzz_1e21_V_per_m2": -0.13, "asymmetry": 0.03, "isotope": "9Be", "quadrupole_coupling_size_MHz": 0.167, "highest_NQR_line_MHz": 0.084}, "Be3": {"Vzz_1e21_V_per_m2": -0.33, "asymmetry": 0.65, "isotope": "9Be", "quadrupole_coupling_size_MHz": 0.423, "highest_NQR_line_MHz": 0.226}}}, "structure": {"cell": {"a": 7.322, "c": 4.26}, "sites": [["Au", "2a", 0, 0, 0], ["Be", "8f", 0.25, 0.25, 0.25], ["Be", "8i", 0.352, 0, 0], ["Be", "8j", 0.2661, 0.5, 0]], "relaxed_in": "r²SCAN", "starting_structure": "a calculated one from the Materials Project"}, "ground_state": {"method": "r²SCAN", "program": "dft", "energy_above_hull_meV_per_atom": 128, "magnetic_order": "none"}, "notes_on_the_results": {"notes": ["By Löwdin's projections in the DFT code, Au's d orbitals hold 9.37 electrons, and dxy + dx²−y² − (dxz + dyz)/2 − dz² is −0.01, with z along the axis of Vzz. These counts move charge from anions to cations, so they compare only between sites with like neighbours, and to about 0.03 electron. A positive imbalance makes Vzz more positive, but uneven p orbitals, which aren't counted, often outweigh it.", "The gradient at Au is less sure than the known error says. Those of linear gold(I) were 11 to 38% too small, and those of square-planar gold(III) up to 1.9 mm/s off, most of all where the measured one is near zero.", "At Be1, Be2 and Be3, a coarser mesh of k-points may change the gradient by up to a quarter, or by 0.04 × 10²¹ V/m² where it is small."]}, "run_times": {"this_property": ["r²SCAN single point with electric field gradients (13 atoms, 2,048 k-points): 27 s on 4 vCPUs (Intel Xeon).", "r²SCAN single point with electric field gradients on a coarser k-mesh as a check (13 atoms, 768 k-points): 8 s on 4 vCPUs (Intel Xeon).", "r²SCAN single point (13 atoms, 768 k-points): 10 s on 4 vCPUs (AMD EPYC).", "Together these used 3.0 vCPU-minutes."]}}